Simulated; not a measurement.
{"formula": "TiW", "space_group": "Amm2", "property": "electron–phonon coupling and superconductivity", "method": {"name": "Harmonic phonons and their coupling to the electrons by linear response in r²SCAN, without spin–orbit coupling, and then the isotropic Eliashberg equations, with an assumed μ* of 0.13, the conventional value (arXiv:cond-mat/9604124), which we take at the phonons' root mean square energy", "program": "dft", "known_error": "In our tests on 39 superconductors it gave 0.3 to 5.5 times the measured transition temperature, and typically 1.3 times, on 20 its λ was typically 1.5 times the value inferred from experiment, and a few metals that hardly superconduct, or don't, got transitions of up to 12 K."}, "notes": ["The mesh of phonons stands for a supercell 11 Å wide. The electrons' smearing of 0.4 eV, with which the phonons were calculated, can hide a weak charge-density wave. For the sums over the Fermi surface, the phonons and their coupling were interpolated onto a much denser mesh.", "Spin–orbit coupling is left out, which may matter with W.", "Our own script gets the gap at 0 K, which is Δ and not 2Δ, from the isotropic transition by Mitrović's fit, the coherence length from that gap, and the penetration depth from λ and the plasma energy, as means over directions for a crystal without defects."], "caution": "Some of these results are doubtful; see the notes after them.", "structure": {"cell": {"a": 4.477, "b": 6.385, "c": 8.997}, "sites": [["Ti", "2a", 0, 0, 0], ["Ti", "2b", 0.5, 0, 0.2334], ["Ti", "4d", 0, 0.2336, 0.7402], ["W", "2a", 0, 0, 0.4856], ["W", "2b", 0.5, 0, 0.7443], ["W", "4e", 0.5, 0.2465, 0.4894]], "relaxed_in": "r²SCAN", "starting_structure": "a calculated one from the Open Quantum Materials Database"}, "values": {"electron_phonon_coupling_lambda": 0.52, "lambda_by_the_element_that_moves": {"Ti": 0.25, "W": 0.27}, "three_lowest_branches_share_of_lambda_percent": 18, "most_strongly_coupled_share_of_the_zone_that_gives_half_of_lambda_percent": 44, "superconducting_temperature_K": 1.6, "superconducting_temperature_at_other_mu_star_K": {"0.10": 2.8, "0.16": 0.88}, "superconducting_temperature_anisotropic_K": 1.7, "superconducting_temperature_by_mcmillans_formula_K": 1.9, "superconducting_temperature_by_allen_and_dynes_formula_K": 1.9, "superconducting_gap_meV": 0.25, "gap_spread_percent": 38, "london_penetration_depth_nm": 54, "coherence_length_nm": 210, "sommerfeld_coefficient_with_phonon_enhancement_mJ_per_K2_per_mol_of_formula_units": 6.4, "states_of_both_spins_at_fermi_level_per_eV_per_atom": 0.9, "plasma_energy_eV": 4.5, "root_mean_square_fermi_speed_1e6_m_per_s": 0.38, "coupling_weighted_logarithmic_mean_phonon_energy_meV": 19, "coupling_weighted_root_mean_square_phonon_energy_meV": 22, "lambda_times_mean_square_phonon_energy_meV2": 240, "phonon_energy_below_which_half_of_lambda_lies_meV": 20, "highest_phonon_energy_meV": 36}, "ground_state": {"method": "r²SCAN", "program": "dft", "energy_above_hull_meV_per_atom": 45, "magnetic_order": "none"}, "notes_on_the_results": {"notes": ["The density of states is averaged over much less than 0.1 eV, and a mean over that range differs from it.", "The anisotropic transition temperature is from equations that let the gap vary over the Fermi surface, and follow the density of states away from the Fermi level. At a quarter of that temperature, the middle 90% of the states at the Fermi level have gaps of 0.20 to 0.30 meV, a spread of 38% of their mean.", "With an eighth of the points on the mesh for the Fermi surface, λ comes out within 1%, and the transition within 0.1 K. The full mesh's density of states is within 3% of the converged one. The phonons' own mesh wasn't refined. At q = (0.5, 0, 0), q = (0.5, 0, 1) and q = (0.5, 0.5, 0.5) in the reciprocal axes of the cell that is given, where a distortion would double the primitive cell, the phonons are merely interpolated, so an instability there could be missed."]}, "run_times": {"this_property": ["r²SCAN single point, 2 runs (8 atoms): 10 s (72 k-points) and 44 s (672 k-points) on 4 vCPUs (Intel Xeon).", "r²SCAN relaxation (8 atoms, 288 k-points, 5 steps): 7 s on 16 vCPUs (AMD EPYC).", "r²SCAN DFPT electron–phonon coupling with its ground state, Boltzmann resistivity and Eliashberg equations (8 atoms, 324 k-points, 12-point q-mesh, 6,144-point fine k- and q-mesh): 16 min on 60 vCPUs (Intel Xeon).", "Together these used 16 vCPU-hours."]}}